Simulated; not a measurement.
{"series": "Core levels after adsorption of HCOOH on the bare (100) faces of cubic nitrides and carbides", "what_changes": "the compound", "about": "These values are gathered from the members' own records, and the series may have further members that aren't given here. A pair of members is compared in the methods that have both. The methods disagree on it if two put it in opposite orders, each by more than any stated margin, and it's otherwise too close to tell if one is within that margin. Signs are counted likewise. A percentage is null where the mean size is within the margin. Agreement between methods doesn't show that they're right.", "quantities": [{"quantity": "O 1s binding energy from the Fermi level, in eV", "methods_and_checks": ["Plane-wave PAW DFT in VASP 6.6.1, as the difference of total energies with and without a core hole, corrected on a surface for the hole's periodic images. Each functional takes the same structure, which r²SCAN+rVV10 in our DFT code relaxed, mostly from a learned potential's proposal. Each element's binding energies are tied to one measured line, so the functionals' agreement on their size shows little, and it's their changes between members that test them. The runs have a frozen core, and on our test molecules r²SCAN's 2p shifts of Al, Si, P and S were on average 6 to 7% larger than all-electron PySCF's, by up to 0.6 eV, and some metals' were off by as large a share or more. A small shift whose initial- and final-state parts nearly cancel can be off by a larger one. A member with unlike atoms of an element gives the sort that its note names. Unless the quantity names an element, that atom can be of another element from one member to the next, as the one that binds comes first. Outside metals each face has its own zero, its vacuum level, so a change of binding energy between faces includes that of their potentials, and spectra wouldn't show it as it stands. Members can differ in their site and coverage, and their own records have the known errors."], "members": [{"member": "bare TiN(100)", "note": "1s of O in HCOOH, bonded to C, and to Ti of the surface; its sort is unchecked against measurements", "r²SCAN": 531.36, "RPBE": 531.26, "PBEsol": 531.36}, {"member": "bare cubic TaN(100), distorted", "note": "1s of O in HCOOH, bonded to C, and to Ta of the surface; its own record has a doubt; its sort is unchecked against measurements. Here the slab is probably too thin or too distorted, so Ta's lines may be off by 0.8 eV, which can be most of a shift, and others are less sure.", "r²SCAN": 531.76, "RPBE": 531.72, "PBEsol": 531.81}], "agreement": {"margin": 0.1, "all methods": {"on_each_member's_sign": {"agree": 2, "disagree": 0}, "on_each_pair's_order": {"agree": 1, "disagree": 0}}, "RPBE against r²SCAN": {"on_each_member's_sign": {"agree": 2, "disagree": 0}, "on_each_pair's_order": {"agree": 1, "disagree": 0}, "mean_difference": -0.07, "mean_absolute_difference_as_percent_of_the_mean_size": 0.0, "mean_absolute_difference_in_changes_between_members_as_percent_of_their_mean_size": 15.0}, "PBEsol against r²SCAN": {"on_each_member's_sign": {"agree": 2, "disagree": 0}, "on_each_pair's_order": {"agree": 1, "disagree": 0}, "mean_difference": 0.025, "mean_absolute_difference_as_percent_of_the_mean_size": 0.0, "mean_absolute_difference_in_changes_between_members_as_percent_of_their_mean_size": 12.5}}}, {"quantity": "shift from free HCOOH's O bonded to C, in eV", "methods_and_checks": ["Plane-wave PAW DFT in VASP 6.6.1, as the difference of total energies with and without a core hole, corrected on a surface for the hole's periodic images. Each functional takes the same structure, which r²SCAN+rVV10 in our DFT code relaxed, mostly from a learned potential's proposal. Each element's binding energies are tied to one measured line, so the functionals' agreement on their size shows little, and it's their changes between members that test them. The runs have a frozen core, and on our test molecules r²SCAN's 2p shifts of Al, Si, P and S were on average 6 to 7% larger than all-electron PySCF's, by up to 0.6 eV, and some metals' were off by as large a share or more. A small shift whose initial- and final-state parts nearly cancel can be off by a larger one. A member with unlike atoms of an element gives the sort that its note names. Unless the quantity names an element, that atom can be of another element from one member to the next, as the one that binds comes first. Outside metals each face has its own zero, its vacuum level, so a change of binding energy between faces includes that of their potentials, and spectra wouldn't show it as it stands. Members can differ in their site and coverage, and their own records have the known errors."], "members": [{"member": "bare TiN(100)", "note": "1s of O in HCOOH, bonded to C, and to Ti of the surface; counted from free HCOOH's O bonded to C; its sort is unchecked against measurements", "RPBE": -4.91, "PBEsol": -4.69}, {"member": "bare cubic TaN(100), distorted", "note": "1s of O in HCOOH, bonded to C, and to Ta of the surface; counted from free HCOOH's O bonded to C; its own record has a doubt; its sort is unchecked against measurements. Here the slab is probably too thin or too distorted, so Ta's lines may be off by 0.8 eV, which can be most of a shift, and others are less sure.", "RPBE": -3.89, "PBEsol": -3.66}]}, {"quantity": "C 1s binding energy from the Fermi level, in eV", "methods_and_checks": ["Plane-wave PAW DFT in VASP 6.6.1, as the difference of total energies with and without a core hole, corrected on a surface for the hole's periodic images. Each functional takes the same structure, which r²SCAN+rVV10 in our DFT code relaxed, mostly from a learned potential's proposal. Each element's binding energies are tied to one measured line, so the functionals' agreement on their size shows little, and it's their changes between members that test them. The runs have a frozen core, and on our test molecules r²SCAN's 2p shifts of Al, Si, P and S were on average 6 to 7% larger than all-electron PySCF's, by up to 0.6 eV, and some metals' were off by as large a share or more. A small shift whose initial- and final-state parts nearly cancel can be off by a larger one. A member with unlike atoms of an element gives the sort that its note names. Unless the quantity names an element, that atom can be of another element from one member to the next, as the one that binds comes first. Outside metals each face has its own zero, its vacuum level, so a change of binding energy between faces includes that of their potentials, and spectra wouldn't show it as it stands. Members can differ in their site and coverage, and their own records have the known errors."], "members": [{"member": "bare TiN(100)", "note": "1s of C in HCOOH, bonded to H and 2 O, and to N of the surface; its sort is unchecked against measurements", "r²SCAN": 288.69, "RPBE": 288.46, "PBEsol": 288.49}, {"member": "bare cubic TaN(100), distorted", "note": "1s of C in HCOOH, bonded to H and 2 O, and to N of the surface; its own record has a doubt; its sort is unchecked against measurements. Here the slab is probably too thin or too distorted, so Ta's lines may be off by 0.8 eV, which can be most of a shift, and others are less sure.", "r²SCAN": 288.78, "RPBE": 288.57, "PBEsol": 288.6}], "agreement": {"margin": 0.1, "all methods": {"on_each_member's_sign": {"agree": 2, "disagree": 0}, "on_each_pair's_order": {"agree": 0, "disagree": 0, "too_close_to_tell": 1}}, "RPBE against r²SCAN": {"on_each_member's_sign": {"agree": 2, "disagree": 0}, "on_each_pair's_order": {"agree": 0, "disagree": 0, "too_close_to_tell": 1}, "mean_difference": -0.22, "mean_absolute_difference_as_percent_of_the_mean_size": 0.1, "mean_absolute_difference_in_changes_between_members_as_percent_of_their_mean_size": null}, "PBEsol against r²SCAN": {"on_each_member's_sign": {"agree": 2, "disagree": 0}, "on_each_pair's_order": {"agree": 0, "disagree": 0, "too_close_to_tell": 1}, "mean_difference": -0.19, "mean_absolute_difference_as_percent_of_the_mean_size": 0.1, "mean_absolute_difference_in_changes_between_members_as_percent_of_their_mean_size": null}}}, {"quantity": "shift from free HCOOH's C bonded to H and 2 O, in eV", "methods_and_checks": ["Plane-wave PAW DFT in VASP 6.6.1, as the difference of total energies with and without a core hole, corrected on a surface for the hole's periodic images. Each functional takes the same structure, which r²SCAN+rVV10 in our DFT code relaxed, mostly from a learned potential's proposal. Each element's binding energies are tied to one measured line, so the functionals' agreement on their size shows little, and it's their changes between members that test them. The runs have a frozen core, and on our test molecules r²SCAN's 2p shifts of Al, Si, P and S were on average 6 to 7% larger than all-electron PySCF's, by up to 0.6 eV, and some metals' were off by as large a share or more. A small shift whose initial- and final-state parts nearly cancel can be off by a larger one. A member with unlike atoms of an element gives the sort that its note names. Unless the quantity names an element, that atom can be of another element from one member to the next, as the one that binds comes first. Outside metals each face has its own zero, its vacuum level, so a change of binding energy between faces includes that of their potentials, and spectra wouldn't show it as it stands. Members can differ in their site and coverage, and their own records have the known errors."], "members": [{"member": "bare TiN(100)", "note": "1s of C in HCOOH, bonded to H and 2 O, and to N of the surface; counted from free HCOOH's C bonded to H and 2 O; its sort is unchecked against measurements", "r²SCAN": -4.33, "RPBE": -4.35, "PBEsol": -4.19}, {"member": "bare cubic TaN(100), distorted", "note": "1s of C in HCOOH, bonded to H and 2 O, and to N of the surface; counted from free HCOOH's C bonded to H and 2 O; its own record has a doubt; its sort is unchecked against measurements. Here the slab is probably too thin or too distorted, so Ta's lines may be off by 0.8 eV, which can be most of a shift, and others are less sure.", "r²SCAN": -3.67, "RPBE": -3.68, "PBEsol": -3.5}], "agreement": {"margin": 0.1, "all methods": {"on_each_member's_sign": {"agree": 2, "disagree": 0}, "on_each_pair's_order": {"agree": 1, "disagree": 0}}, "RPBE against r²SCAN": {"on_each_member's_sign": {"agree": 2, "disagree": 0}, "on_each_pair's_order": {"agree": 1, "disagree": 0}, "mean_difference": -0.015, "mean_absolute_difference_as_percent_of_the_mean_size": 0.4, "mean_absolute_difference_in_changes_between_members_as_percent_of_their_mean_size": 1.5}, "PBEsol against r²SCAN": {"on_each_member's_sign": {"agree": 2, "disagree": 0}, "on_each_pair's_order": {"agree": 1, "disagree": 0}, "mean_difference": 0.155, "mean_absolute_difference_as_percent_of_the_mean_size": 3.9, "mean_absolute_difference_in_changes_between_members_as_percent_of_their_mean_size": 4.5}}}, {"quantity": "shift from free HCOOH's O bonded to H and C, in eV", "methods_and_checks": ["Plane-wave PAW DFT in VASP 6.6.1, as the difference of total energies with and without a core hole, corrected on a surface for the hole's periodic images. Each functional takes the same structure, which r²SCAN+rVV10 in our DFT code relaxed, mostly from a learned potential's proposal. Each element's binding energies are tied to one measured line, so the functionals' agreement on their size shows little, and it's their changes between members that test them. The runs have a frozen core, and on our test molecules r²SCAN's 2p shifts of Al, Si, P and S were on average 6 to 7% larger than all-electron PySCF's, by up to 0.6 eV, and some metals' were off by as large a share or more. A small shift whose initial- and final-state parts nearly cancel can be off by a larger one. A member with unlike atoms of an element gives the sort that its note names. Unless the quantity names an element, that atom can be of another element from one member to the next, as the one that binds comes first. Outside metals each face has its own zero, its vacuum level, so a change of binding energy between faces includes that of their potentials, and spectra wouldn't show it as it stands. Members can differ in their site and coverage, and their own records have the known errors."], "members": [{"member": "bare TiN(100)", "note": "1s of O in HCOOH, bonded to H and C, and to Ti of the surface; counted from free HCOOH's O bonded to H and C; its sort is unchecked against measurements", "r²SCAN": -4.7, "RPBE": -4.83, "PBEsol": -4.62}, {"member": "bare cubic TaN(100), distorted", "note": "1s of O in HCOOH, bonded to H and C, and to Ta of the surface; counted from free HCOOH's O bonded to H and C; its own record has a doubt; its sort is unchecked against measurements. Here the slab is probably too thin or too distorted, so Ta's lines may be off by 0.8 eV, which can be most of a shift, and others are less sure.", "r²SCAN": -3.87, "RPBE": -3.97, "PBEsol": -3.74}], "agreement": {"margin": 0.1, "all methods": {"on_each_member's_sign": {"agree": 2, "disagree": 0}, "on_each_pair's_order": {"agree": 1, "disagree": 0}}, "RPBE against r²SCAN": {"on_each_member's_sign": {"agree": 2, "disagree": 0}, "on_each_pair's_order": {"agree": 1, "disagree": 0}, "mean_difference": -0.115, "mean_absolute_difference_as_percent_of_the_mean_size": 2.7, "mean_absolute_difference_in_changes_between_members_as_percent_of_their_mean_size": 3.6}, "PBEsol against r²SCAN": {"on_each_member's_sign": {"agree": 2, "disagree": 0}, "on_each_pair's_order": {"agree": 1, "disagree": 0}, "mean_difference": 0.105, "mean_absolute_difference_as_percent_of_the_mean_size": 2.5, "mean_absolute_difference_in_changes_between_members_as_percent_of_their_mean_size": 6.0}}}, {"quantity": "shift from the substrate's own line, of a surface atom that the species has changed, in eV", "methods_and_checks": ["Plane-wave PAW DFT in VASP 6.6.1, as the difference of total energies with and without a core hole, corrected on a surface for the hole's periodic images. Each functional takes the same structure, which r²SCAN+rVV10 in our DFT code relaxed, mostly from a learned potential's proposal. Each element's binding energies are tied to one measured line, so the functionals' agreement on their size shows little, and it's their changes between members that test them. The runs have a frozen core, and on our test molecules r²SCAN's 2p shifts of Al, Si, P and S were on average 6 to 7% larger than all-electron PySCF's, by up to 0.6 eV, and some metals' were off by as large a share or more. A small shift whose initial- and final-state parts nearly cancel can be off by a larger one. A member with unlike atoms of an element gives the sort that its note names. Unless the quantity names an element, that atom can be of another element from one member to the next, as the one that binds comes first. Outside metals each face has its own zero, its vacuum level, so a change of binding energy between faces includes that of their potentials, and spectra wouldn't show it as it stands. Members can differ in their site and coverage, and their own records have the known errors."], "members": [{"member": "bare TiN(100)", "note": "2p3/2 of surface Ti bonded to 5 N, and to O of the species; its sort is unchecked against measurements", "r²SCAN": 0.13, "RPBE": 0.09, "PBEsol": 0.09}, {"member": "bare cubic TaN(100), distorted", "note": "4f7/2 of surface Ta bonded to 5 N, and to O of the species; its own record has a doubt; its sort is unchecked against measurements. Here the slab is probably too thin or too distorted, so Ta's lines may be off by 0.8 eV, which can be most of a shift, and others are less sure.", "r²SCAN": -0.15, "RPBE": -0.18, "PBEsol": -0.18}], "agreement": {"margin": 0.1, "all methods": {"on_each_member's_sign": {"agree": 1, "disagree": 0, "too_close_to_tell": 1}, "on_each_pair's_order": {"agree": 1, "disagree": 0}}, "RPBE against r²SCAN": {"on_each_member's_sign": {"agree": 1, "disagree": 0, "too_close_to_tell": 1}, "on_each_pair's_order": {"agree": 1, "disagree": 0}, "mean_difference": -0.035, "mean_absolute_difference_as_percent_of_the_mean_size": 25.0, "mean_absolute_difference_in_changes_between_members_as_percent_of_their_mean_size": 3.6}, "PBEsol against r²SCAN": {"on_each_member's_sign": {"agree": 1, "disagree": 0, "too_close_to_tell": 1}, "on_each_pair's_order": {"agree": 1, "disagree": 0}, "mean_difference": -0.035, "mean_absolute_difference_as_percent_of_the_mean_size": 25.0, "mean_absolute_difference_in_changes_between_members_as_percent_of_their_mean_size": 3.6}}}]}